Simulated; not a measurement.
{"reaction": "Rh(Me-amd)(C2H4)2 + NH3 → Rh(NH2)(C2H4)2 + HMe-amd", "what": "Exchange of Me-amd in (N,N'-dimethylacetamidinato)bis(ethylene)rhodium with NH3, in the gas", "ligands": {"Me-amd": "N,N'-dimethylacetamidinato", "C2H4": "ethylene", "NH2": "amido"}, "about": "Each species is calculated as one uncharged molecule in vacuum, in its lowest form found, whatever its form in a real solid, liquid or vapour. Molecules are chosen to fill series, and some have never been made.", "series": ["Exchange of X in Rh(C2H4)2X with NH3, in the gas"], "method": {"program": "The DFT code, in Gaussian basis sets, with all electrons and scalar relativity (X2C).", "structures": "Shapes, conformers and spins were searched with the learned potential OrbMol-v2. The lowest few of each spin were then relaxed in PBE0-D3(BJ), which also gave the harmonic vibrations. That used x2c-TZVPPall on C and H, and the energies' basis on other atoms.", "energies": "Single points on those structures, each with a search for lower electronic states, in x2c-TZVPPall (quadruple zeta from K on) with added diffuse functions, and with no counterpoise correction. Open shells are unrestricted, and so is a singlet where that lowers it. Each species has the spin that is lowest in ωB97M-V, which is the main method. ωB97M(2) is a double hybrid. Its second-order term can fail badly for a partly filled d shell, above all in the first row.", "CCSD(T)": "On restricted Hartree–Fock orbitals, in x2c-TZVPPall, plus MP2's change on going to x2c-QZVPPall with added diffuse functions. Hf to Hg instead have cc-pwCVTZ-PP and cc-pwCVQZ-PP, with core potentials. The valence is correlated, with any shells just under it, and the rest is frozen. It isn't extrapolated to a complete basis.", "thermal_terms": "An ideal gas at 1 bar, of rigid rotors with PBE0-D3(BJ)'s unscaled harmonic vibrations. The entropy of modes under about 100 cm⁻¹ is damped by Grimme's formula. Only one conformer counts, so entropies and free energies of floppy molecules are rough. All the methods share these terms, and the spin–orbit shift.", "charges_and_bond_orders": "Intrinsic charges and spin populations come from the DFT code's own form of intrinsic atomic orbitals, and bond orders are Wiberg–Mayer indices in similar orbitals.", "spin_orbit_coupling": "Its shift is that of self-consistent two-component PBE0, in a triple-zeta basis with spin–orbit core potentials on heavy atoms. A light degenerate radical has its first-order lowering instead, and a free F, Cl or Br atom has its hydride's shift plus that lowering (an atom's from the DFT code's built-in PBE atom)."}, "check_against_measurements": "This reaction counts as unchecked, as the check had too few cases like it. On 30 measured exchange enthalpies (nearly all the mean, per ligand, of replacing all of a centre's halides, methyls or hydrides with HF or water), ωB97M-V is off by a mean of 5 kJ/mol (11%), and passes the marks that were set beforehand.", "check_of_the_search": "Of 139 random reactions that were searched again, with 2.5 times the effort and other random starts, 0 of 263 species and 2 of 32 saddles came out over 4 kJ/mol lower. The largest fall in a barrier was 41 kJ/mol (13%). The reaction enthalpies moved by a mean of 0.1 kJ/mol (0.04%). That leaves out 1 whose repeat hadn't ended.", "products_less_reactants": {"enthalpy_at_298_K_kJ_per_mol": {"ωB97M-V": 128.4, "PBE0-D3(BJ)": 123.0, "r²SCAN-D4": 123.9, "ωB97M(2)": 142.9, "CCSD(T)": 138.9}, "agreement": "The 5 values agree on its sign. They span 20 kJ/mol, or 15% of ωB97M-V's.", "its_parts_kJ_per_mol": {"ωB97M-V electronic energy": 128.5, "spin–orbit shift": -0.1, "PBE0-D3(BJ) zero-point energy": 4.1, "heating to 298 K": -4.1}, "PBE0-D3(BJ)_entropy_at_298_K_J_per_mol_K": 35, "ωB97M-V_Gibbs_energy_at_1_bar_kJ_per_mol": {"298 K": 118, "500 K": 108, "700 K": 98}, "D3(BJ)_dispersion's_part_of_PBE0's_value_kJ_per_mol": 13.5}, "barrier": {"path": "One step, in the reactant's spin, in which one molecule of the co-reactant binds to the centre, and passes a hydrogen to the leaving ligand's donor atom. No other mechanism was searched, and one may be faster. Any complex of the two reactants isn't calculated here. Where a Lewis acid meets a base such as NH3 or H2O, the barrier from their complex can be higher by 100 kJ/mol or more.", "search": "It's the lowest found in 32 tries with the learned potential OrbMol-v2, refined in PBE0-D3(BJ). Only the potential's own saddle, which lies close by, was followed downhill to both sides.", "check_against_measurements": "This kind of step is unchecked, as the check had no such case. A check on 9 measured activation energies (of β-hydride elimination from alkyls of B, Al and Ga, and of the decay of SiH4, Si2H6 and GeH4) missed its marks, as only 5 gave a saddle in PBE0. With ωB97M-V added for such saddles, 9 of the same cases give one, and ωB97M-V is off by a mean of 10 kJ/mol (6.3%), and most on Si2H6, whose saddle lies under its products. Its changes between like molecules are 83% off, and too few are clear for a verdict.", "notes": ["In enthalpy the saddle lies below the separate products, so parting those takes more than this barrier."], "from_the_separate_reactants_to_the_saddle_without_tunnelling": {"enthalpy_at_298_K_kJ_per_mol": {"ωB97M-V": 1.5, "PBE0-D3(BJ)": -8.6, "r²SCAN-D4": -10.6, "ωB97M(2)": 3.9, "CCSD(T)": 3.2}, "agreement": "The 5 values leave its sign open, as at least one is within 4 kJ/mol of zero. They span 15 kJ/mol.", "its_parts_kJ_per_mol": {"ωB97M-V electronic energy": 6.0, "spin–orbit shift": 0.0, "PBE0-D3(BJ) zero-point energy": 2.8, "heating to 298 K": -7.3}, "PBE0-D3(BJ)_entropy_at_298_K_J_per_mol_K": -177, "ωB97M-V_Gibbs_energy_at_1_bar_kJ_per_mol": {"298 K": 54, "500 K": 89, "700 K": 123}, "D3(BJ)_dispersion's_part_of_PBE0's_value_kJ_per_mol": -11.7}, "saddle_in_PBE0-D3(BJ)": {"imaginary_wavenumber_cm⁻¹": 1056, "breaking": [{"bond": "N–H", "length_Å": 1.289, "order": 0.44}, {"bond": "Rh–N", "length_Å": 3.199, "order": 0.0}], "forming": [{"bond": "N–H", "length_Å": 1.266, "order": 0.44}, {"bond": "Rh–N", "length_Å": 2.068, "order": 0.47}], "moving_hydrogen's_intrinsic_charge_e": 0.29, "centre's_intrinsic_charge_e": 0.63, "atoms_Å": "Rh 0.000 0.000 0.000; C -3.125 -0.084 -3.360; N -2.262 0.204 -2.253; C -2.640 0.894 -1.199; C -4.048 1.421 -1.110; N -1.774 1.127 -0.220; C -2.159 2.039 0.832; H -3.951 -0.757 -3.098; H -2.537 -0.590 -4.128; H -3.559 0.810 -3.823; H -4.087 2.466 -1.429; H -4.428 1.372 -0.091; H -4.714 0.855 -1.757; H -2.688 1.548 1.661; H -2.796 2.851 0.474; H -1.266 2.504 1.248; C 2.065 -0.407 0.107; C 1.363 -1.604 0.014; H 2.530 0.029 -0.770; H 2.494 -0.087 1.049; H 1.245 -2.235 0.888; H 1.280 -2.132 -0.931; C -0.922 -0.864 1.701; C 0.015 0.062 2.135; H -1.975 -0.611 1.660; H -0.714 -1.927 1.739; H 0.969 -0.277 2.524; H -0.286 1.044 2.477; N 0.252 0.264 -2.035; H -1.000 0.113 -2.304; H 0.497 1.218 -2.276; H 0.935 -0.342 -2.472"}}, "rates": {"method": "Transition-state theory for this one path, with no tunnelling or recrossing, for a free precursor molecule in 100 Pa of the co-reactant. It's capped where the step or its reverse would outrun the collisions of hard spheres 5 Å across. Where the two bind by over about 90 kJ/mol, most of the precursor can be held as their complex, and reacts more slowly than this. It's the forward rate alone, in the high-pressure limit, so a small molecule at a reactor's pressure can be far slower, and a surface far faster. The rates aren't checked against measurements, and an error of 10 kJ/mol changes one 8-fold at 300 °C. The methods share their entropies, whose error can be tenfold too, and isn't in the spread.", "200 °C": {"log10_of_the_rate_per_s": {"ωB97M-V": -5.4, "PBE0-D3(BJ)": -4.8, "r²SCAN-D4": -4.9, "ωB97M(2)": -7.0, "CCSD(T)": -6.6}, "spread_across_methods_in_powers_of_ten": 2.2, "in_ωB97M-V": {"set_by": "the products' parting", "ΔH_kJ_per_mol": 128, "log10_of_the_prefactor_of_exp(−ΔH/RT)_per_s": 8.7}}, "300 °C": {"log10_of_the_rate_per_s": {"ωB97M-V": -2.9, "PBE0-D3(BJ)": -2.4, "r²SCAN-D4": -2.5, "ωB97M(2)": -4.2, "CCSD(T)": -3.8}, "spread_across_methods_in_powers_of_ten": 1.8, "in_ωB97M-V": {"set_by": "the products' parting", "ΔH_kJ_per_mol": 128, "log10_of_the_prefactor_of_exp(−ΔH/RT)_per_s": 8.8}}, "400 °C": {"log10_of_the_rate_per_s": {"ωB97M-V": -1.1, "PBE0-D3(BJ)": -0.7, "r²SCAN-D4": -0.7, "ωB97M(2)": -2.2, "CCSD(T)": -1.9}, "spread_across_methods_in_powers_of_ten": 1.5, "in_ωB97M-V": {"set_by": "the products' parting", "ΔH_kJ_per_mol": 128, "log10_of_the_prefactor_of_exp(−ΔH/RT)_per_s": 8.8}}}, "species": [{"species": "Rh(Me-amd)(C2H4)2", "name": "(N,N'-dimethylacetamidinato)bis(ethylene)rhodium", "formula": "C8H17N2Rh", "spin": "singlet", "spins_tried": ["singlet", "triplet"], "starts_relaxed": {"by the learned potential": 38, "by DFT, until clearly higher": 3}, "in_PBE0-D3(BJ)": {"bonds_to_the_centre": [{"ligand": "Me-amd", "count": 1, "binds": "by 2 of its 2 possible donor atoms", "distances_Å": {"Rh–N": [2.068, 2.068]}, "sum_of_those_bonds'_orders": 0.83, "ligand's_intrinsic_charge_e": -0.35}, {"ligand": "C2H4", "count": 2, "binds": "by 2 of its 2 possible donor atoms", "distances_Å": {"Rh–C": [2.105, 2.109]}, "sum_of_those_bonds'_orders": 1.06, "ligand's_intrinsic_charge_e": -0.15}], "angles_degrees": {"C2H4–Rh–C2H4": [97], "C2H4–Rh–N": [99, 100, 164], "N–Rh–N": [64]}, "centre's_charge_e": {"intrinsic": 0.65, "Bader": 0.64}, "dipole_moment_D": 2.42, "highest_filled_level_eV": -5.7, "orbital_gap_eV": 4.93, "zero_point_energy_kJ_per_mol": 629.8, "entropy_at_298_K_J_per_mol_K": 508, "strongest_harmonic_infrared_bands_[cm⁻¹,km/mol]": [[1245, 86], [1427, 94], [1551, 80], [1568, 205], [2989, 199]], "atoms_Å": "Rh 0.000 0.000 0.000; C -1.292 -0.235 -2.973; N -1.364 -0.029 -1.554; C -1.927 1.056 -1.034; C -2.671 2.074 -1.835; N -1.699 1.147 0.271; C -2.031 2.324 1.023; H -2.286 -0.366 -3.414; H -0.734 -1.152 -3.169; H -0.790 0.579 -3.512; H -1.969 2.785 -2.280; H -3.367 2.635 -1.214; H -3.220 1.601 -2.649; H -3.114 2.487 1.063; H -1.567 3.241 0.635; H -1.692 2.194 2.051; C 1.705 -0.679 -1.032; C 1.047 -1.769 -0.470; H 1.563 -0.429 -2.080; H 2.634 -0.320 -0.605; H 1.454 -2.267 0.403; H 0.370 -2.375 -1.063; C 0.614 -0.173 2.011; C 1.243 0.922 1.426; H -0.278 -0.044 2.616; H 1.168 -1.083 2.210; H 2.295 0.877 1.168; H 0.858 1.926 1.579"}}, {"species": "NH3", "name": "ammonia", "formula": "H3N", "smiles": "N", "spin": "singlet"}, {"species": "Rh(NH2)(C2H4)2", "name": "amidobis(ethylene)rhodium", "formula": "C4H10NRh", "spin": "singlet", "spins_tried": ["singlet", "triplet"], "starts_relaxed": {"by the learned potential": 38, "by DFT, until clearly higher": 5}, "in_PBE0-D3(BJ)": {"bonds_to_the_centre": [{"ligand": "NH2", "count": 1, "distances_Å": {"Rh–N": 1.923}, "bond_order": 0.76, "relaxed_force_constant_N_per_m": 293, "ligand's_intrinsic_charge_e": -0.38}, {"ligand": "C2H4", "count": 1, "binds": "by 2 of its 2 possible donor atoms", "distances_Å": {"Rh–C": [2.116, 2.14]}, "sum_of_those_bonds'_orders": 0.97, "ligand's_intrinsic_charge_e": -0.24}, {"ligand": "C2H4", "count": 1, "binds": "by 2 of its 2 possible donor atoms", "distances_Å": {"Rh–C": [2.044, 2.077]}, "sum_of_those_bonds'_orders": 1.29, "ligand's_intrinsic_charge_e": -0.05}], "angles_degrees": {"C2H4–Rh–C2H4": [99], "C2H4–Rh–N": [93, 166]}, "centre's_charge_e": {"intrinsic": 0.68, "Bader": 0.6}, "dipole_moment_D": 0.91, "highest_filled_level_eV": -6.09, "orbital_gap_eV": 4.56, "zero_point_energy_kJ_per_mol": 351.9, "entropy_at_298_K_J_per_mol_K": 375, "strongest_harmonic_infrared_bands_[cm⁻¹,km/mol]": [[328, 23], [460, 19], [610, 88], [634, 72], [1270, 48]], "atoms_Å": "Rh 0.000 0.000 0.000; N 1.455 -0.433 1.181; H 1.352 -1.051 1.979; H 2.345 -0.659 0.747; C -1.355 1.445 -0.744; C -1.373 0.352 -1.604; H -2.162 1.617 -0.040; H -0.769 2.328 -0.991; H -0.813 0.371 -2.535; H -2.211 -0.336 -1.596; C -0.737 -1.942 0.017; C -1.335 -1.158 1.028; H -1.283 -2.200 -0.882; H 0.054 -2.634 0.282; H -1.025 -1.275 2.062; H -2.351 -0.793 0.907"}}, {"species": "HMe-amd", "name": "N,N'-dimethylacetamidine", "formula": "C4H10N2", "smiles": "CN=C(C)NC", "spin": "singlet"}], "run_times": ["search over shapes, conformers and spins, with the learned potential OrbMol-v2, 4 runs (4 to 28 atoms): 11 to 278 s each on 4 vCPUs (AMD EPYC).", "PBE0-D3(BJ) relaxations and vibrations, in the DFT code (28 atoms): 503 s on 16 vCPUs (AMD EPYC).", "single points in four functionals, with PBE0's charges and bond orders, in the DFT code, 2 runs (28 to 32 atoms): 298 to 349 s each on 16 vCPUs (AMD EPYC).", "PBE0-D3(BJ) relaxations and vibrations, in the DFT code, 2 runs (4 to 16 atoms): 7 to 44 s each on 4 vCPUs (AMD EPYC).", "single points in four functionals, with PBE0's charges and bond orders, in the DFT code, 2 runs (4 to 16 atoms): 15 to 51 s each on 4 vCPUs (AMD EPYC).", "PBE0-D3(BJ) relaxations and vibrations, in the DFT code (16 atoms): 394 s on 8 vCPUs (AMD EPYC).", "single points in four functionals, with PBE0's charges and bond orders, in the DFT code (16 atoms): 221 s on 8 vCPUs (AMD EPYC).", "PBE0 single points without and with spin–orbit coupling, in the DFT code (28 atoms): 32 s on 8 vCPUs (AMD EPYC).", "CCSD(T) in a triple-zeta basis, and MP2 in a quadruple-zeta one, in the DFT code, 2 runs (28 to 32 atoms): 53 to 95 s each on one H200.", "PBE0 single points without and with spin–orbit coupling, in the DFT code, 3 runs (4 to 16 atoms): 3 to 18 s each on 4 vCPUs (AMD EPYC).", "CCSD(T) in a triple-zeta basis, and MP2 in a quadruple-zeta one, in the DFT code (4 atoms): 3 s on 4 vCPUs (AMD EPYC).", "CCSD(T) in a triple-zeta basis, and MP2 in a quadruple-zeta one, in the DFT code, 2 runs (16 atoms): 42 to 248 s each on 16 vCPUs (AMD EPYC).", "search for the saddle point, with the learned potential OrbMol-v2 (32 atoms): 1,186 s on 4 vCPUs (AMD EPYC).", "PBE0-D3(BJ) saddle search and vibrations, in the DFT code (32 atoms): 215 s on 16 vCPUs (AMD EPYC).", "PBE0 single points without and with spin–orbit coupling, in the DFT code (32 atoms): 24 s on 16 vCPUs (AMD EPYC)."]}